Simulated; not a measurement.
{"formula": "C24H27NO6", "space_group": "P1", "property": "band gap under pressure", "method": {"name": "r²SCAN+rVV10, from cells of slightly less and more volume with the shape and atoms relaxed, at 0 K", "program": "dft", "known_error": "In our tests of r²SCAN on nine mostly stiff crystals without moments, the gap's dE/d ln V was on average 1.0 eV from the measured one and its dE/dP 7 meV per GPa, though a soft crystal's error per GPa can be many times that."}, "notes": ["Its molecules, chains or layers are only weakly bound to one another, so the modulus, and any slope per GPa, is rough.", "The remaining notes are on the crystal's structure and ground state.", "In a crystal of molecules, the gap in r²SCAN+rVV10 was typically 35 to 45% narrower than by G₀W₀ in our tests."], "structure": {"cell": {"a": 4.859, "b": 10.035, "c": 10.587, "alpha": 92.76, "beta": 94.17, "gamma": 96.38}, "sites": [["C", "1a", 0, 0, 0], ["C", "1a", -0.0019, 0.4306, 0.3898], ["C", "1a", 0.0057, 0.2125, 0.479], ["C", "1a", 0.0122, 0.9363, 0.1133], ["C", "1a", 0.015, 0.914, 0.5452], ["C", "1a", 0.0358, 0.4021, 0.2637], ["C", "1a", 0.0457, 0.9803, 0.4201], ["C", "1a", 0.1352, 0.4123, 0.6272], ["C", "1a", 0.1446, 0.356, 0.4913], ["C", "1a", 0.209, 0.1013, 0.9779], ["C", "1a", 0.2235, 0.9061, 0.3321], ["C", "1a", 0.2301, 0.9703, 0.2065], ["C", "1a", 0.3164, 0.7533, 0.907], ["C", "1a", 0.428, 0.1371, 0.0699], ["C", "1a", 0.4368, 0.0722, 0.1827], ["C", "1a", 0.5588, 0.6194, 0.101], ["C", "1a", 0.5969, 0.5887, 0.9758], ["C", "1a", 0.6712, 0.5857, 0.3273], ["C", "1a", 0.705, 0.5573, 0.1979], ["C", "1a", 0.7171, 0.7723, 0.6579], ["C", "1a", 0.7784, 0.4935, 0.9433], ["C", "1a", 0.8132, 0.5237, 0.4204], ["C", "1a", 0.8924, 0.4633, 0.166], ["C", "1a", 0.9243, 0.4338, 0.0358], ["H", "1a", 0.021, 0.1479, 0.8215], ["H", "1a", 0.0667, 0.363, 0.0098], ["H", "1a", 0.1306, 0.8013, 0.3192], ["H", "1a", 0.1781, 0.3308, 0.2379], ["H", "1a", 0.1316, 0.7166, 0.9534], ["H", "1a", 0.2178, 0.5183, 0.6375], ["H", "1a", 0.2587, 0.3582, 0.6934], ["H", "1a", 0.257, 0.7964, 0.8181], ["H", "1a", 0.3716, 0.143, 0.4423], ["H", "1a", 0.3613, 0.3552, 0.4697], ["H", "1a", 0.4308, 0.9069, 0.3797], ["H", "1a", 0.4165, 0.6897, 0.1277], ["H", "1a", 0.4415, 0.8304, 0.9697], ["H", "1a", 0.5141, 0.7152, 0.6392], ["H", "1a", 0.5287, 0.1354, 0.7843], ["H", "1a", 0.589, 0.2162, 0.0523], ["H", "1a", 0.5295, 0.657, 0.3528], ["H", "1a", 0.6084, 0.103, 0.2534], ["H", "1a", 0.6857, 0.1344, 0.6607], ["H", "1a", 0.7122, 0.8498, 0.7329], ["H", "1a", 0.7807, 0.5465, 0.5188], ["H", "1a", 0.8019, 0.4712, 0.8438], ["H", "1a", 0.8297, 0.9726, 0.9283], ["H", "1a", 0.8386, 0.979, 0.3727], ["H", "1a", 0.8483, 0.8576, 0.1296], ["H", "1a", 0.8742, 0.7067, 0.6836], ["H", "1a", 0.9223, 0.4018, 0.655], ["O", "1a", 0.1849, 0.9306, 0.6354], ["O", "1a", 0.2074, 0.167, 0.8686], ["O", "1a", 0.4736, 0.6458, 0.8763], ["O", "1a", 0.7059, 0.1218, 0.7511], ["O", "1a", 0.7566, 0.184, 0.498], ["O", "1a", 0.7748, 0.8349, 0.5417], ["N", "1a", 0.1628, 0.1187, 0.443]], "relaxed_in": "r²SCAN+rVV10", "starting_structure": "a measured one from the Crystallography Open Database"}, "values": {"gap_slope_with_pressure_meV_per_GPa": -131, "gap_slope_with_log_volume_eV": 1.65, "least_direct_gap_slope_with_log_volume_eV": 1.62, "hydrostatic_bulk_modulus_GPa": 12.6}, "ground_state": {"method": "r²SCAN+rVV10", "program": "dft", "energy_above_hull_meV_per_atom": 159, "band_gap_eV": 2.93, "magnetic_order": "none"}, "notes_on_the_results": {"notes": ["With 2% less and more volume (steps of 0.02 in ln V), and the shape and atoms relaxed, the pressure changes by +0.28 and −0.23 GPa, which is a bulk modulus of 12.6 GPa. Each 1% of volume changes a by 0.21%, b by 0.52% and c by 0.22%, and the angles too.", "The r²SCAN+rVV10 gap changes by −35 meV when squeezed and by +31 meV when stretched, so dE/d ln V is 1.65 eV and dE/dP is −130.7 meV per GPa.", "The least direct gap changes by −34 meV when squeezed and by +31 meV when stretched, so its dE/d ln V is 1.62 eV and its dE/dP is −128.8 meV per GPa."]}, "run_times": {"this_property": ["r²SCAN+rVV10 relaxation in a fixed cell, 11 runs (58 atoms, 84 k-points): from 59 s (1 step) to 4.7 min (10 steps) on 16 vCPUs (Intel Xeon), summing to 34 min.", "r²SCAN+rVV10 single point with band energies, 3 runs (58 atoms, 20 k-points, bands at 36 k-points): 22 to 35 s each on 16 vCPUs (Intel Xeon), summing to 87 s.", "Together these used 9.5 vCPU-hours."]}}